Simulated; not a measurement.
{"formula": "Sr3MgIn", "space_group": "Cmcm", "property": "electric field gradients and quadrupole couplings", "method": {"name": "r²SCAN", "program": "dft", "known_error": "In our tests on 74 crystals, 83 quadrupole couplings of various elements lay typically 10% from the measured ones, and within 25% four times in five, though small ones can be far off."}, "notes": ["The gradients are for atoms at rest. Vzz is the tensor's principal value of largest size. A coupling is the size of eQVzz/h, for the isotope's tabulated quadrupole moment Q (Stone, IAEA, INDC(NDS)-0833, 2021). A site's number counts its element's sites in the structure's order.", "Spin–orbit coupling is left out, which can move the gradients at and beside In. In our tests it moved some heavy elements' by next to nothing, and Bi's in Bi₂Se₃ by over half."], "caution": "Some of these results are doubtful; see the notes after them.", "values": {"sites": {"Sr1": {"Vzz_1e21_V_per_m2": -1.53, "asymmetry": 0.02, "isotope": "87Sr", "quadrupole_coupling_size_MHz": 11.3, "highest_NQR_line_MHz": 1.89}, "Sr2": {"Vzz_1e21_V_per_m2": 0.73, "asymmetry": 0.04, "isotope": "87Sr", "quadrupole_coupling_size_MHz": 5.38, "highest_NQR_line_MHz": 0.896}, "Sr3": {"Vzz_1e21_V_per_m2": 1.39, "asymmetry": 0.21, "isotope": "87Sr", "quadrupole_coupling_size_MHz": 10.3, "highest_NQR_line_MHz": 1.71}, "Mg": {"Vzz_1e21_V_per_m2": -0.2, "asymmetry": 0.03, "isotope": "25Mg", "quadrupole_coupling_size_MHz": 0.978, "highest_NQR_line_MHz": 0.293}, "In": {"Vzz_1e21_V_per_m2": 2.31, "asymmetry": 0.19, "Vzz_axis": "along b", "isotope": "115In", "quadrupole_coupling_size_MHz": 43.1, "highest_NQR_line_MHz": 7.16}}}, "structure": {"cell": {"a": 5.854, "b": 22.646, "c": 5.851}, "sites": [["Sr", "4c", 0, 0.0731, 0.25], ["Sr", "4c", 0, 0.2498, 0.25], ["Sr", "4c", 0, 0.4269, 0.25], ["Mg", "4c", 0, 0.6612, 0.25], ["In", "4c", 0, 0.8397, 0.25]], "relaxed_in": "r²SCAN", "starting_structure": "a calculated one from the Alexandria database"}, "ground_state": {"method": "r²SCAN", "program": "dft", "energy_above_hull_meV_per_atom": 45, "magnetic_order": "none"}, "notes_on_the_results": {"notes": ["By Löwdin's projections, In's p orbital along the axis of Vzz holds 0.88 electrons, and the two across it 0.90 each on average. These counts move charge from anions to cations, so they compare only between sites with like neighbours, and to about 0.03 electron. In our tests an imbalance of under 0.2 electron followed the gradient poorly.", "At Sr1, Sr2, Sr3 and Mg, a coarser mesh of k-points may change the gradient by up to a quarter, or by 0.04 × 10²¹ V/m² where it is small."]}, "run_times": {"this_property": ["r²SCAN single point with electric field gradients, 2 runs (10 atoms): 15 s (512 k-points) and 28 s (1,050 k-points) on 16 vCPUs (AMD EPYC).", "r²SCAN single point (10 atoms, 280 k-points): 14 s on 16 vCPUs (AMD EPYC).", "Together these used 15 vCPU-minutes."]}}